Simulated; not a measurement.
{"formula": "AuV2O6", "space_group": "Ibam", "property": "Bader charges", "method": {"name": "r²SCAN+U (U = 1 eV on V), with Bader's analysis of the density", "program": "our DFT code", "known_error": "In our tests on over 100 crystals, our DFT code's and VASP's mean charges of an element differed by 0.01 e in the median, and by about 0.3 e at most, in perchlorates, where our DFT code's match a calculation with all the electrons."}, "notes": ["Sites are numbered by element in the order of the structure's list, and are given only where an element's atoms differ by 0.05 e or more.", "A Bader charge is not an oxidation state: in a salt it's usually smaller, and in an alloy it also counts how the atoms share the space.", "Our own script averages the atoms' charges, and gives any maximum of the density on a bond between two like atoms of a non-metal or metalloid to those atoms.", "The values leave out spin–orbit coupling.", "The remaining notes are on the crystal's structure and ground state.", "With spin–orbit coupling a gap in r²SCAN+U is usually too narrow, so it needn't be nearer the real one than the gap without.", "r²SCAN+U can choose the wrong magnetic order, or give one to a crystal that really has none."], "caution": "The crystal's structure or ground state is in some doubt; see the notes after the results.", "values": {"mean_charges_e": {"Au": 1.04, "V": 2.29, "O": -0.94}, "charges_of_unlike_sites_e": {"O1": -1.05, "O2": -0.88}, "mean_basin_volumes_Å3": {"Au": 19.9, "V": 7.7, "O": 15.7}}, "structure": {"cell": {"a": 5.836, "b": 13.86, "c": 6.591}, "sites": [["Au", "4a", 0, 0, 0.25], ["V", "8j", 0.2412, 0.3216, 0], ["O", "8j", 0.0205, 0.7428, 0], ["O", "16k", 0.2388, 0.1107, 0.2906]], "relaxed_in": "r²SCAN+U (U = 1 eV on V)", "starting_structure": "a calculated one from the Alexandria database"}, "ground_state": {"method": "r²SCAN+U", "program": "our DFT code", "energy_above_hull_meV_per_atom": 107, "magnetic_order": "antiferromagnetic"}, "notes_on_the_results": {"notes": ["The basins leave out 3% of the cell, where the density is under 0.001 electrons per bohr³.", "The remaining notes are on the crystal's structure and ground state.", "Another structure of this formula, one built by analogy with a form of CuV₂O₆, in space group P-1, lies 54 meV per atom below the crystal.", "The crystal has moments on Au, which has no U, and in our tests on such compounds the gap in r²SCAN+U was typically a third of HSE06's."]}, "run_times": {"this_property": ["Our DFT code, r²SCAN+U single point with Bader charges (18 atoms, 147 k-points, spin-polarised): 34 s on 16 vCPUs (AMD EPYC)."]}}